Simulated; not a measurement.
{"step": "Ru(C6H6)(chd)* + O* → Ru(C6H6)* + cyclo[CH(O)CH2CH2CHCHCH]*", "abbreviations": {"chd": "1,3-cyclohexadiene, C6H8", "C6H6": "benzene, C6H6"}, "face": "Ru(0001)", "about": "Part of a network of reactions for the thermal atomic layer deposition of Ru on itself. The slab was cut from the crystal at rev-vdW-DF2's lattice (a = 2.711, c = 4.276 Å), and is 6.4 Å thick, with its lowest 50% of atoms held. In rev-vdW-DF2's tests of this slab with Cl, CO and an adatom, a finer k-mesh than the energies' moved an energy of adsorption by up to 0.01 eV (0.5%), a wider cell (where the site was the same) by 0.01 eV (0.6%), and more held layers by 0.07 eV (3.3%), where the percentages are of those energies' mean size.", "method": "Plane-wave PAW DFT in our DFT code. rev-vdW-DF2 made the structures and vibrations, from starts that learned potentials proposed, and r²SCAN+rVV10, optB88-vdW and RPBE are single points on those structures. optB88-vdW is close kin to rev-vdW-DF2, so their agreement shows little, and RPBE has no dispersion, so it binds large fragments too weakly. A star marks what is adsorbed. Each fragment is alone in its cell on a clean face, where a film that grows is crowded and rough. Energies are electronic, with no zero-point energy unless they say so. The slab is Ru100, with its lowest 50 atoms held, in a cell of 1.59 nm² by 27.5 Å, with a dipole correction. Its k-mesh is 2×2 shifted for structures and 3×3 shifted for energies, which are extrapolated from a Gaussian smearing of 0.2 eV. Each energy had a search for lower electronic states. rev-vdW-DF2's also tested for a magnet, and the other methods have spin only where it found one. Reactants and products are each at their lowest found, and apart, from runs that aren't among those timed here. For a metal complex that any cycle doses, a whole silane, H2, O2, O3 and N2O, that is only among the forms in which it lands from the gas.", "search": "The learned potential PET-MAD began 64 scans, and refined the lowest.", "known_errors": ["Against 9 binding energies of H, O and small molecules on Ru, Rh and Ir, derived from measurements, the mean absolute error was 0.33 eV (29% of the mean size) in rev-vdW-DF2, 0.49 (43%) in r²SCAN+rVV10, 0.33 (29%) in optB88-vdW and 0.29 (25%) in RPBE. In rev-vdW-DF2, all of them were too strong. RPBE's error is mostly that of NH₃ and two alkanes, which it binds too weakly or not at all. In rev-vdW-DF2, 7 differences between them of over 0.2 eV (0.61 on average) were 25% off, and 100% had the right sign. So rev-vdW-DF2 missed our pass mark (0.2 eV and 25%, with differences under 50% off and 85% right in sign). Trends between faces are barely tested. No measured case had a halogen, a precursor or a large ligand, or was on Mo or a compound.", "In all 26 whole reactions that were checked against tabulated enthalpies (of metal halides, carbonyls and RuO₄), all four methods put the way from the gaseous precursor to the film too far uphill, by a mean 1.6 to 1.9 eV a molecule (47% to 57% of the mean size). Their spread doesn't show this error, and how it's shared among the steps is unknown.", "A random 162 steps were searched again on PET-MAD alone, about three times as hard and from another seed. In rev-vdW-DF2 its top was over 0.1 eV lower (about 14% of a typical barrier) in 24, and that much higher in 11. Only 10 of the lower ones were converged saddles that lead to the products, and those were at most 0.5 eV lower.", "As a test of the program alone, VASP made r²SCAN+rVV10 single points on the same structures for 1099 steps of smaller fragments without spin. Its barriers differed from our DFT code's by a mean 0.004 eV (0.6% of their mean size), and by at most 0.03."], "outcome": "Its barrier is unknown, which doesn't show that the step is slow. The search with the potential found no path from these reactants to these products.", "reaction_energy_eV": {"rev-vdW-DF2": -1.41, "r²SCAN+rVV10": -1.48, "optB88-vdW": -1.5, "RPBE": -1.04, "range": "0.46 eV, 34% of their mean size (0.09 eV without RPBE)", "signs": "agree"}, "notes": ["Ru(C6H6)(chd)* is taken as it lands from the gas, with no full bond from its Ru to the slab. A form with one may be much lower, and may be the one in which it lands on another face.", "Whatever has over nine atoms other than H is in a wider cell than the rest. Each energy is taken against its own cell's clean slab."], "run_times": ["a search for a fragment's poses with the learned potential PET-MAD (127 atoms): 364 s on 16 vCPUs (AMD EPYC).", "a search for a step's saddles with the learned potential PET-MAD (128 atoms): 5,879 s on 16 vCPUs (AMD EPYC)."]}